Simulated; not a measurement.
{"formula": "BaAl2Cl8", "space_group": "P2/c", "property": "lattice thermal conductivity", "of": {"temperature_K": 600}, "method": {"name": "the phonons' Boltzmann equation with three-phonon, four-phonon and isotope scattering, and wave-like tunnelling between branches, on forces from r²SCAN+rVV10", "program": "The DFT code, phono3py 4.13 and FourPhonon 1.3, with our own scripts for the force constants", "known_error": "In our tests near 300 K, some in PBEsol, crystals that were too anharmonic for this method or had imaginary modes came out at 0.3 to 4 times the measured value."}, "notes": ["The crystal is taken as perfectly ordered, and any mixing of its elements on one kind of site, as in a solid solution, would usually lower the conductivity, and greatly if their masses differ widely.", "An element's sites are numbered in the order in which the structure lists them.", "Wavevectors q are in the reciprocal axes of the conventional cell.", "The remaining notes are on the crystal's structure and ground state.", "The gap of a halide in r²SCAN+rVV10 is typically 25 to 35% too narrow, by our tests."], "caution": "Some of these results are doubtful; see the notes after them.", "values": {"conductivity_W_per_m_K": null}, "structure": {"cell": {"a": 7.541, "b": 7.114, "c": 12.41, "beta": 102.79}, "sites": [["Ba", "2e", 0, 0.1405, 0.25], ["Al", "4g", 0.2114, 0.2807, 0.947], ["Cl", "4g", 0.0728, 0.208, 0.602], ["Cl", "4g", 0.2602, 0.4441, 0.3897], ["Cl", "4g", 0.2929, 0.28, 0.1239], ["Cl", "4g", 0.3554, 0.0749, 0.8734]], "relaxed_in": "r²SCAN+rVV10", "starting_structure": "a calculated one from the Materials Project"}, "ground_state": {"method": "r²SCAN+rVV10", "program": "dft", "energy_above_hull_meV_per_atom": 0, "magnetic_order": "none"}, "notes_on_the_results": {"notes": ["The conductivity isn't settled, since at 600 K the calculated widths of its phonons are on average 33.9% of their frequencies, counting none as over 100%, and we trust this perturbation theory only up to 8%. Without four-phonon scattering, whose calculated rates are unsure once they are so high, the mean width would be 14.3%. The fitted force constants give no imaginary phonon.", "Much of the heat would pass by tunnelling between modes, which this method overestimates in a crystal of weakly bound layers, chains or molecules. The solution itself came to 0.35 W/(m K), as a mean over directions. That and the figures below may be far off, and count as no values. In our tests, crystals that were too anharmonic mostly came out at 0.4 to 0.9 times their measured conductivities, but CuI at 4 times. The force constants were fitted to the forces in 70 randomly displaced supercells, with Born charges found by perturbation theory with r²SCAN.", "By direction, the solution came to 0.30 W/(m K) along a, 0.38 along b and 0.36 along c. The lowest isn't settled, since much of it is tunnelling between modes, which this method overestimates across weakly bound layers or chains.", "The heat capacity is 1.36 MJ/(m³ K). In displacements as large as classical thermal motion's, the cubic forces are 29% of the harmonic ones. The strongest bonds set that figure, which says little of a loosely held atom. Over all the modes, most of which carry little heat, the phonons' widths are on average 33.9% of their frequencies, and would be 14.3% without four-phonon scattering. Four-phonon collisions make 51% of the scattering of those that carry the heat.", "Half of the heat is carried by phonons below 22 cm⁻¹, and nine tenths below 158, in a spectrum that reaches 536 and whose widest gap runs from 213 to 347. Half is carried by free paths of over 0.47 nm, in modes that hold 1.3% of the heat capacity. Half is carried by phonons that are faster than 1.1 km/s, and half by those that live longer than 0.43 ps. These medians follow whichever modes still carry the heat, so more scattering can raise them.", "By frequency, in steps of 50 cm⁻¹ from zero, the shares of the heat are 69, 15, 5, 3, 2, 0, 0, 0, 0 and 2%, with 5% above 500. By branch, counted from the lowest at each wavevector, the first 6 carry 18, 22, 15, 5, 3 and 2%, and the other 60 together 36%.", "These are the 8 modes with the largest shares of the heat on this mesh of 315 wavevectors, each with its number of equivalent wavevectors, its frequency, speed and lifetime, and their joint share: branch 3 at q = (0, 0, 1/5), ×2, 15 cm⁻¹, 2.6 km/s, 2.2 ps, 3.2%; branch 3 at q = (1/7, 0, 0), ×2, 14 cm⁻¹, 2.1 km/s, 2.8 ps, 3.1%; branch 2 at q = (0, 0, 1/5), ×2, 11 cm⁻¹, 1.9 km/s, 3.8 ps, 2.9%; branch 2 at q = (0, 1/9, 0), ×2, 10 cm⁻¹, 1.8 km/s, 4.2 ps, 2.7%; branch 3 at q = (1/7, 0, −1/5), ×2, 20 cm⁻¹, 2.5 km/s, 1.5 ps, 2.2%; branch 2 at q = (1/7, 0, 0), ×2, 8 cm⁻¹, 1.1 km/s, 6.6 ps, 2.2%; branch 1 at q = (0, 0, 1/5), ×2, 7 cm⁻¹, 1.3 km/s, 5.8 ps, 2.0%; branch 2 at q = (1/7, 0, −1/5), ×2, 10 cm⁻¹, 1.7 km/s, 2.7 ps, 1.7%. The modes nearest Γ also stand for the longer waves that the mesh misses, so their shares, and those of the lowest frequencies, depend on the mesh. The four-phonon rates are sampled at random, so the lifetime and share of a mode that is scattered mostly that way can be far off.", "It would be 15% higher without four-phonon scattering, the same with one isotope of each element, and the same by relaxation times, which treat every collision as resisting the flow. Tunnelling between modes gives 90% of it, or 0.31 W/(m K), which is left out of the shares of the heat above. In grains of 100 nm, whose walls scatter every phonon, it is 0.35 W/(m K), or 100% as much. That includes 0.31 W/(m K) of tunnelling, which was calculated again with the walls' scattering added to the modes' widths. Of the heat in those grains, tunnelling aside, half is carried below 23 cm⁻¹ and nine tenths below 171, and the lowest three branches carry 54%. Tunnelling isn't calculated again for the mean values without four-phonon scattering and with one isotope of each element, but is held at 0.31 W/(m K).", "By the fitted force constants, the lowest optical mode at Γ is 20 cm⁻¹, with 75% of its kinetic energy on Cl (30% on Cl2 and 19% on Cl1) and 22% on Ba; and the lowest mode of the waves that double the cell, at q = (1/2, 0, 0), is 9 cm⁻¹, with 59% of its kinetic energy on Cl (19% on Cl1 and 15% on Cl2) and 32% on Ba. Under 40 cm⁻¹ the fit can be off by tens of cm⁻¹, and can hide a weak instability. A mode can be low because its atoms are heavy, so these shares needn't show which atom is held most loosely.", "At 600 K its phonons are strongly damped. Heat then also shifts their frequencies, which is left out, and can change the value by a third or more.", "In its harmonic spectrum, by frozen waves, a mode at Γ or on the zone's boundary is too soft, beside the calculation's noise, to be sure of its frequency or that it's real.", "The remaining notes are on the crystal's structure and ground state.", "Learned potentials relaxed some other structures of this formula and put them higher, and DFT didn't calculate them, so one may still be lower."]}, "run_times": {"this_property": ["Drawing of randomly displaced supercells: 1 s on 4 vCPUs (AMD EPYC).", "r²SCAN+rVV10 single point, 74 runs: from 7 s (66 atoms, 2 k-points) to 25 s (110 atoms, 4 k-points) on 16 vCPUs, summing to 17 min.", "r²SCAN DFPT permittivity and Born charges with their ground state (22 atoms, 18 k-points, further k-points of its own for the field's response): 21 s on 16 vCPUs (AMD EPYC).", "phono3py and FourPhonon, phonon Boltzmann transport with three-phonon scattering and randomly sampled four-phonon processes, after a fit of force constants to given forces (22 atoms, 315 three-phonon q-points): 6.7 min on 16 vCPUs (AMD EPYC).", "Together these used 6.4 vCPU-hours."]}}